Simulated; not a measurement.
{"formula": "InGaSeS", "space_group": "P3m1", "property": "relaxed structure and formation energy", "method": {"name": "r²SCAN+rVV10", "program": "dft", "known_error": "On layered crystals in our tests, it missed measured formation enthalpies by 0.08 eV per atom and volumes by 1.9% on average. Its competing phases and elements may have used any of our builds. Put on one zero, their energies agreed within 0.13 meV per atom in nine of ten, but about one magnetic run in fifty ended in another state."}, "notes": ["The hull is built from a list of measured and predicted phases of these elements, in the same method. Most of those were relaxed by a learned potential and then loosely by DFT, which in a few left the potential's cell as it was.", "The formation energy is relative to fcc In, α-Ga, trigonal Se and orthorhombic S₈.", "Our list of phases has no other structure of this formula, so none was compared."], "caution": "Some of these results are doubtful; see the notes after them.", "structure": {"cell": {"a": 3.798, "c": 8.113}, "sites": [["In", "1a", 0, 0, 0], ["Ga", "1a", 0, 0, 0.322], ["Se", "1b", "1/3", "2/3", 0.8289], ["S", "1c", "2/3", "1/3", 0.4424]], "relaxed_in": "r²SCAN+rVV10", "before_relaxation": {"source": "a calculated one from the Alexandria database", "space_group": "P3m1", "cell": {"a": 3.857, "c": 8.867}, "sites": [["In", "1a", 0, 0, 0], ["Ga", "1a", 0, 0, 0.2986], ["Se", "1b", "1/3", "2/3", 0.8428], ["S", "1c", "2/3", "1/3", 0.4099]]}}, "values": {"formation_energy_eV_per_atom": -0.637, "energy_above_hull_meV_per_atom": 78, "cohesive_energy_eV_per_atom": 3.5, "band_gap_eV": 0.96, "gap_is_direct": true, "least_direct_gap_eV": 0.96, "density_g_per_cm3": 4.84, "volume_Å3_per_atom": 25.34, "magnetic_order": "none", "dimensions_of_bonding": 2, "is_polar": true, "nearest_neighbours_Å": {"Ga–S": 2.4, "In–Se": 2.6}, "neighbours": {"In": "3 Se at 2.60 Å and 1 Ga at 2.61 Å [InSe₃, with angles of 94°]", "Ga": "3 S at 2.40 Å and 1 In at 2.61 Å [GaS₃, with angles of 105°]", "Se": "3 In at 2.60 Å", "S": "3 Ga at 2.40 Å"}, "shortest_distances_of_other_pairs_Å": {"In–In": 3.8, "Ga–Ga": 3.8}, "lowest_mixture_of_other_formulas": [{"formula": "GaS", "space_group": "P6_3/mmc", "share_of_atoms": 0.5, "formation_energy_eV_per_atom": -0.774, "structure_is_from": "the Materials Project"}, {"formula": "InSe", "space_group": "R3m", "share_of_atoms": 0.5, "formation_energy_eV_per_atom": -0.654, "structure_is_from": "the Materials Project"}], "energy_above_that_mixture_meV_per_atom": 78}, "notes_on_the_results": {"notes": ["DFT reaches this structure both by itself and after a learned potential has taken the relaxation's first steps. No distortion of lower symmetry was looked for, except any that an order of spins or orbitals brings, so the crystal may be unstable against one.", "Through its 3 Se, In shares corners with 6 In (In–Se–In 94°). Through its 3 S, Ga shares corners with 6 Ga (Ga–S–Ga 105°).", "The strongest bonds, judged by their lengths, form layers, and the shortest contact between those is Se–S at 3.83 Å.", "No moments survive from a start with parallel spins.", "The band gap is direct, at A.", "At its size, the gap in r²SCAN+rVV10 is typically 20 to 40% too narrow, by our tests, and can be under half the real one."]}, "run_times": {"relaxation_and_ground_state": ["The learned potential PET-MAD, first guess at the structure, which DFT may not use (4 atoms): 9 s on 4 vCPUs (AMD EPYC).", "r²SCAN+rVV10 single point, 2 runs (4 atoms, spin-polarised): 8 s (72 k-points) and 9 s (108 k-points) on 4 vCPUs (AMD EPYC).", "r²SCAN+rVV10 relaxation, 4 runs (4 atoms): from 6 s (75 k-points, 2 steps) to 22 s (450 k-points, 6 steps) on 4 vCPUs (AMD EPYC), summing to 54 s.", "r²SCAN+rVV10 single point with band energies, 3 runs (4 atoms, 243 k-points): from 8 s (bands at 11 k-points) to 10 s (bands at 139 k-points) on 4 vCPUs (AMD EPYC), summing to 27 s.", "Together these used 7.1 vCPU-minutes."]}}